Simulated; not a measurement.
{"material": "amorphous SiO₂/largely crystalline HfO₂ with an oxide layer of 50% La and 50% Pr", "family": "dipole layers between amorphous silica and largely crystalline hafnia", "design": {"dopant": "Pr", "codopant": "La", "share": 50}, "added_cations_1e14_per_cm2": {"La": 3.63, "Pr": 3.63}, "method": "Learned potentials made this structure. NEP89 quenched the two films, and PET-MAD relaxed them, and then, with every mass set to 25 u, melted the middle of the stack at 5000 K, held it at 3200 K for 4.5 ps, cooled it to 1400 K in 9 ps and then to 100 K, and relaxed it. r²SCAN in our DFT code at 500 eV (PAW, Γ point, dipole correction) then relaxed it for up to 12 steps, towards 0.12 eV/Å. Atoms tagged 0 stayed where the potentials put them, and those tagged 2 moved as one body. The undoped stacks' and crystalline oxides' values were calculated beforehand in our DFT code, with the same PAW files. A threshold shift is the vacuum step of a blank, which is the same stack with a layer of HfO₂, less this stack's. The learned potential is poor for open 4f shells, so it melted La in place of Pr, and only the DFT relaxation tells the two apart. There Pr is trivalent, with its 4f electrons held in the core, so their levels are left out of the gap.", "check_against_measurements": "This method missed its check: for six elements, differences between mean shifts were 0.32 V off, where 0.25 was allowed and predicting no change gives 0.44. That supports a large change's direction, and not its size. The other quantities are unchecked. No measured shift was compared for Pr.", "limits": "There is no silicon channel, gate metal or fixed charge, and the layer was put at the interface by hand. The potentials have no explicit long-range electrostatics. PET-MAD's energies favour large dipoles more than r²SCAN's do, so it probably exaggerates differences between layers. The slab's free faces can set its gap. The melt's height is fixed by an assumed volume for each oxide, which the added thickness mostly repeats.", "note": "This is one small glass. Its step scatters from glass to glass by 0.6 to 1.2 V, depending on the layer, so only the mean of many is a prediction. A state's shares are as our DFT code divides it among the atoms, and another division would give other shares.", "caution": "Some of these results are doubtful; see the notes after them.", "zero_of_the_shifts": "The blank only adds HfO₂ to HfO₂, which should shift nothing, yet its vacuum step lies 0.26 ± 0.05 V from that of the stack with no layer, for an unknown cause. So the zero of these shifts is unsure by about that much, and those from the blank were mostly more negative than the measured ones.", "threshold_shift_of_all_cells_V": {"mean": -0.665, "standard_error": 0.074, "cells": 126, "mean_from_the_stack_with_no_layer": -0.4}, "r2SCAN": {"vacuum_step_hafnia_less_silica_eV": -0.348, "slab_gap_eV": 4.178, "highest_filled_state_shares": {"O": 0.95, "Si": 0.0, "Hf": 0.03, "La": 0.01, "Pr": 0.01}, "lowest_empty_state_shares": {"O": 0.64, "Si": 0.25, "Hf": 0.0, "La": 0.1, "Pr": 0.02}, "threshold_shift_V": -1.332, "largest_force_left_eV_per_angstrom": 0.094, "dopants": {"La": {"effective_coordination_number": 5.44, "oxygen_bond_angstrom": 2.417, "share_of_its_oxygens_on_Si": 0.52, "share_of_its_oxygens_on_Hf": 0.48}, "Pr": {"effective_coordination_number": 5.12, "oxygen_bond_angstrom": 2.426, "share_of_its_oxygens_on_Si": 0.62, "share_of_its_oxygens_on_Hf": 0.43}}, "Si_O_Si_bridges": 40, "oxygens_on_one_Si": 16, "O_O_bonds": 0}, "structure_from_the_learned_potentials": {"cell_angstrom": [10.5, 10.5, 30.0], "elements": "O O Si O O Si O Si Si O O O Si O O O O O O O O O O Si O O O O O Si Si O Si Si O O O O Si O O O O Si Si O Si Si Si O O Si Si O Si O O O Si O O O Si O Si O O Si O O O Si O O Hf O O O Hf O Hf O O O O O O Hf O O Hf O O O O O Hf O Hf O Hf O Hf O Hf Hf O Hf Hf Hf O Hf O O Hf O O Hf O Hf O Hf O O O O O O O O Hf Hf O Hf O O O O Hf O Hf O O O La O Pr O O La La O O O La O Pr Pr O O O Pr O O", "tags": "10111001000001111011110001100110010111100010001010000010110100100001101012122121121112211211112112221122221222212121212211221221111211122221121211111111111111111111", "positions_angstrom": [[6.91, 6.78, 11.301], [4.267, 9.809, 8.975], [2.444, 2.679, 10.825], [3.83, 3.147, 11.52], [8.495, 5.846, 13.452], [1.011, 0.326, 6.928], [6.202, 9.382, 7.055], [7.988, 0.277, 12.384], [4.406, 6.244, 7.396], [1.91, 1.123, 5.826], [3.037, 5.492, 7.787], [6.726, 3.792, 5.367], [10.164, 8.204, 6.815], [1.188, 6.631, 10.13], [7.053, 0.236, 13.709], [6.176, 7.169, 13.628], [9.509, 0.65, 12.616], [7.624, 4.59, 7.785], [2.192, 9.112, 10.528], [3.319, 0.236, 14.347], [1.271, 2.736, 11.921], [2.678, 1.167, 10.235], [8.337, 10.475, 8.045], [10.288, 6.881, 9.356], [7.386, 8.302, 9.094], [2.108, 3.816, 9.595], [7.817, 9.364, 11.49], [5.408, 3.419, 7.649], [9.9, 5.67, 8.35], [1.942, 7.655, 11.197], [3.407, 9.355, 15.146], [10.489, 1.35, 7.633], [3.357, 1.663, 6.353], [0.945, 7.98, 14.045], [8.288, 2.269, 6.713], [8.838, 3.815, 11.429], [0.882, 7.739, 12.429], [4.577, 6.194, 15.42], [7.812, 7.994, 10.642], [9.252, 4.658, 5.863], [2.946, 2.609, 7.634], [0.332, 9.541, 6.202], [3.273, 6.947, 11.665], [2.288, 4.052, 7.962], [7.985, 3.82, 6.395], [8.599, 2.178, 9.349], [7.887, 2.819, 10.666], [4.647, 9.438, 7.434], [2.765, 10.237, 9.519], [0.233, 6.815, 6.18], [1.908, 10.267, 8.152], [6.268, 4.406, 8.638], [8.918, 1.454, 7.951], [4.84, 5.424, 6.031], [3.965, 4.935, 16.198], [10.433, 8.205, 8.429], [2.554, 8.095, 14.496], [6.543, 3.754, 10.071], [7.622, 9.087, 7.708], [9.239, 7.206, 10.53], [4.16, 0.255, 6.581], [5.475, 5.844, 8.605], [7.036, 6.04, 12.825], [4.175, 7.852, 7.187], [10.364, 5.351, 6.818], [8.543, 8.26, 6.655], [1.026, 4.237, 6.961], [5.677, 7.342, 15.14], [2.889, 9.34, 16.705], [4.233, 2.712, 5.437], [7.245, 1.592, 11.55], [5.255, 3.833, 6.052], [4.982, 8.816, 15.273], [6.645, 0.826, 24.573], [6.682, 2.515, 20.58], [6.648, 4.326, 24.583], [1.393, 0.824, 24.573], [5.447, 0.82, 21.031], [2.689, 9.566, 24.204], [2.822, 4.496, 20.411], [9.587, 4.549, 19.081], [9.415, 2.574, 22.814], [2.643, 7.917, 20.114], [0.231, 3.411, 14.596], [8.19, 9.316, 19.134], [9.086, 7.826, 24.625], [6.693, 6.072, 22.621], [1.322, 3.415, 16.279], [0.296, 4.36, 20.89], [6.69, 9.576, 22.616], [1.741, 6.188, 20.598], [5.599, 2.619, 18.871], [0.351, 9.659, 18.93], [5.597, 9.917, 18.556], [6.694, 2.582, 22.619], [0.486, 6.597, 14.789], [6.862, 2.795, 17.016], [1.441, 6.07, 22.621], [2.692, 2.57, 24.207], [6.645, 7.827, 24.574], [6.483, 9.72, 20.319], [8.205, 1.264, 17.638], [7.941, 9.572, 24.2], [4.161, 9.568, 22.814], [0.027, 0.824, 23.1], [7.942, 2.572, 24.204], [8.438, 6.361, 19.569], [7.942, 6.073, 24.206], [2.69, 6.068, 24.209], [0.027, 7.823, 23.1], [3.835, 7.82, 24.631], [1.57, 2.613, 20.275], [3.84, 4.318, 24.633], [2.634, 2.91, 18.461], [5.276, 7.82, 23.103], [0.547, 6.249, 19.033], [4.164, 6.07, 22.82], [9.453, 0.74, 19.192], [1.393, 7.82, 24.576], [0.03, 4.323, 23.104], [10.42, 2.567, 19.022], [1.633, 9.616, 20.53], [9.086, 0.82, 24.625], [9.413, 9.574, 22.808], [5.446, 4.25, 20.979], [3.834, 0.815, 24.627], [1.444, 2.58, 22.62], [5.958, 7.833, 20.91], [0.066, 4.703, 17.177], [0.25, 0.849, 20.952], [6.678, 5.924, 20.447], [5.281, 4.322, 23.107], [3.081, 5.457, 17.486], [4.301, 4.261, 18.988], [7.984, 4.009, 20.323], [4.166, 2.572, 22.82], [1.44, 9.571, 22.617], [9.089, 4.321, 24.627], [5.275, 0.82, 23.101], [0.179, 7.896, 21.004], [9.627, 7.897, 19.147], [1.397, 4.323, 24.582], [7.954, 0.933, 20.469], [9.414, 6.073, 22.817], [3.659, 0.856, 17.764], [5.047, 3.974, 16.903], [0.001, 4.643, 12.682], [6.946, 7.356, 16.124], [6.111, 4.716, 12.753], [0.866, 1.003, 13.908], [8.789, 5.742, 15.88], [5.461, 5.846, 18.955], [9.753, 7.606, 17.199], [0.26, 9.31, 14.563], [4.569, 5.236, 11.205], [1.463, 1.508, 16.264], [5.667, 2.033, 13.936], [7.035, 9.801, 16.735], [2.975, 4.062, 15.27], [7.125, 3.246, 15.142], [8.09, 4.262, 17.662], [1.567, 7.277, 16.945], [2.639, 0.767, 20.006], [5.677, 1.177, 16.271]]}, "structure_after_r2SCAN": {"cell_angstrom": [10.5, 10.5, 30.0], "elements": "O O Si O O Si O Si Si O O O Si O O O O O O O O O O Si O O O O O Si Si O Si Si O O O O Si O O O O Si Si O Si Si Si O O Si Si O Si O O O Si O O O Si O Si O O Si O O O Si O O Hf O O O Hf O Hf O O O O O O Hf O O Hf O O O O O Hf O Hf O Hf O Hf O Hf Hf O Hf Hf Hf O Hf O O Hf O O Hf O Hf O Hf O O O O O O O O Hf Hf O Hf O O O O Hf O Hf O O O La O Pr O O La La O O O La O Pr Pr O O O Pr O O", "tags": "10111001000001111011110001100110010111100010001010000010110100100001101012122121121112211211112112221122221222212121212211221221111211122221121211111111111111111111", "positions_angstrom": [[6.811, 6.863, 11.198], [4.267, 9.809, 8.975], [2.443, 2.691, 10.86], [3.832, 3.096, 11.601], [8.398, 5.987, 13.268], [1.011, 0.326, 6.928], [6.202, 9.382, 7.055], [7.867, 0.34, 12.383], [4.406, 6.244, 7.396], [1.91, 1.123, 5.826], [3.037, 5.492, 7.787], [6.726, 3.792, 5.367], [10.164, 8.204, 6.815], [1.194, 6.62, 10.111], [6.915, 0.344, 13.696], [6.246, 7.405, 13.573], [9.372, 0.78, 12.547], [7.624, 4.59, 7.785], [2.185, 9.125, 10.49], [3.142, 0.558, 14.012], [1.219, 2.868, 11.872], [2.66, 1.189, 10.235], [8.337, 10.475, 8.045], [10.288, 6.881, 9.356], [7.386, 8.302, 9.094], [2.221, 3.846, 9.608], [7.777, 9.401, 11.498], [5.408, 3.419, 7.649], [9.9, 5.67, 8.35], [1.914, 7.687, 11.166], [3.237, 9.702, 14.862], [10.489, 1.35, 7.633], [3.357, 1.663, 6.353], [0.846, 8.204, 13.888], [8.288, 2.269, 6.713], [8.785, 3.829, 11.402], [0.763, 7.808, 12.306], [4.363, 6.595, 15.113], [7.799, 8.04, 10.637], [9.252, 4.658, 5.863], [2.946, 2.609, 7.634], [0.332, 9.541, 6.202], [3.222, 6.975, 11.679], [2.288, 4.052, 7.962], [7.985, 3.82, 6.395], [8.599, 2.178, 9.349], [7.852, 2.82, 10.651], [4.647, 9.438, 7.434], [2.768, 10.261, 9.514], [0.233, 6.815, 6.18], [1.908, 10.267, 8.152], [6.268, 4.406, 8.638], [8.918, 1.454, 7.951], [4.84, 5.424, 6.031], [3.616, 5.379, 15.823], [10.433, 8.205, 8.429], [2.454, 8.388, 14.246], [6.515, 3.749, 10.061], [7.622, 9.087, 7.708], [9.22, 7.212, 10.518], [4.16, 0.255, 6.581], [5.475, 5.844, 8.605], [6.907, 6.191, 12.724], [4.175, 7.852, 7.187], [10.364, 5.351, 6.818], [8.543, 8.26, 6.655], [1.026, 4.237, 6.961], [5.506, 7.712, 14.967], [2.691, 9.777, 16.4], [4.233, 2.712, 5.437], [7.112, 1.616, 11.492], [5.255, 3.833, 6.052], [4.816, 9.198, 14.957], [6.172, 1.384, 24.282], [6.208, 3.061, 20.293], [6.175, 4.883, 24.291], [0.92, 1.382, 24.282], [4.989, 1.362, 20.744], [2.216, 10.124, 23.913], [2.363, 5.062, 20.088], [9.128, 5.059, 18.821], [8.942, 3.132, 22.522], [2.155, 8.466, 19.74], [-0.036, 3.71, 14.491], [7.757, 9.841, 18.866], [8.613, 8.384, 24.334], [6.22, 6.63, 22.33], [1.09, 3.922, 16.154], [-0.163, 4.919, 20.61], [6.216, 10.133, 22.324], [1.28, 6.738, 20.317], [5.143, 3.116, 18.583], [-0.08, 10.187, 18.62], [5.165, 10.41, 18.297], [6.221, 3.14, 22.328], [0.372, 6.879, 14.713], [6.473, 3.243, 16.687], [0.968, 6.628, 22.33], [2.218, 3.127, 23.916], [6.172, 8.385, 24.283], [6.042, 10.263, 20.039], [7.836, 1.72, 17.296], [7.468, 10.13, 23.908], [3.688, 10.126, 22.522], [-0.446, 1.381, 22.808], [7.469, 3.13, 23.912], [7.975, 6.899, 19.252], [7.469, 6.63, 23.915], [2.217, 6.625, 23.917], [-0.446, 8.38, 22.809], [3.362, 8.378, 24.34], [1.119, 3.156, 19.995], [3.366, 4.876, 24.342], [2.182, 3.465, 18.173], [4.802, 8.378, 22.812], [0.108, 6.788, 18.746], [3.691, 6.628, 22.529], [9.004, 1.249, 18.901], [0.92, 8.377, 24.285], [-0.443, 4.881, 22.812], [9.967, 3.076, 18.779], [1.162, 10.172, 20.245], [8.613, 1.378, 24.333], [8.94, 10.132, 22.516], [4.968, 4.801, 20.667], [3.361, 1.372, 24.335], [0.971, 3.137, 22.329], [5.493, 8.373, 20.622], [-0.309, 5.116, 16.976], [-0.226, 1.358, 20.675], [6.202, 6.478, 20.127], [4.808, 4.88, 22.816], [2.633, 5.894, 17.05], [3.871, 4.778, 18.678], [7.508, 4.557, 20.037], [3.693, 3.13, 22.528], [0.967, 10.128, 22.326], [8.616, 4.879, 24.336], [4.802, 1.378, 22.81], [-0.279, 8.45, 20.715], [9.19, 8.416, 18.847], [0.924, 4.88, 24.29], [7.484, 1.497, 20.14], [8.941, 6.63, 22.526], [3.314, 1.361, 17.509], [4.642, 4.417, 16.61], [-0.11, 4.861, 12.597], [6.646, 7.815, 16.088], [5.916, 4.924, 12.665], [0.676, 1.327, 13.871], [8.538, 6.242, 15.682], [4.994, 6.389, 18.626], [9.396, 8.155, 16.913], [0.183, 9.536, 14.424], [4.435, 5.252, 11.076], [1.331, 1.985, 16.099], [5.4, 2.164, 13.637], [6.651, 10.243, 16.496], [2.642, 4.5, 14.888], [6.785, 3.529, 14.836], [7.662, 4.739, 17.365], [1.25, 7.881, 16.8], [2.171, 1.326, 19.759], [5.257, 1.599, 15.986]]}, "notes_on_the_results": {"known_limit": "Where our DFT code holds a lanthanide's 4f shell in the core, it uses pslibrary's PAW files with an added f projector. That projector was set by agreement with VASP, so a repeat in VASP isn't wholly independent. "}, "run_times": ["melt and quench of 2 cells with the learned potential PET-MAD, 64 runs (164 atoms): 2,612 to 6,873 s each on 4 vCPUs (AMD EPYC, Intel Xeon).", "r²SCAN relaxation in our DFT code, 126 runs (164 atoms): 172 to 1,145 s each on 16 vCPUs (AMD EPYC, Intel Xeon).", "HSE06 single point in our DFT code, 4 runs (164 atoms): 485 to 807 s each on 16 vCPUs (AMD EPYC, Intel Xeon)."]}